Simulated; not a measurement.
{"formula": "PdIn6", "space_group": "P4/mmm", "property": "electric field gradients and quadrupole couplings", "method": {"name": "r²SCAN", "program": "our DFT code", "known_error": "In our tests on 74 crystals, 83 quadrupole couplings of various elements lay typically 10% from the measured ones, and within 25% four times in five, though small ones can be far off."}, "notes": ["The gradients are for atoms at rest. Vzz is the tensor's principal value of largest size. A coupling is the size of eQVzz/h, for the isotope's tabulated quadrupole moment Q (Stone, IAEA, INDC(NDS)-0833, 2021). A site's number counts its element's sites in the structure's order.", "Spin–orbit coupling is left out, which can move the gradients at and beside In. In our tests it moved some heavy elements' by next to nothing, and Bi's in Bi₂Se₃ by over half.", "The gradient at Pd is what is left of large parts that cancel. In our repeats of gradients over 0.3 × 10²¹ V/m² that passed our other checks, our DFT code's and VASP's sizes differed by over a quarter at 3 of 36 sites of Pd and 12 of 55 of Pt."], "caution": "Some of these results are doubtful; see the notes after them.", "structure": {"cell": {"a": 4.501, "c": 8.479}, "sites": [["Pd", "1a", 0, 0, 0], ["In", "1b", 0, 0, 0.5], ["In", "1d", 0.5, 0.5, 0.5], ["In", "4i", 0, 0.5, 0.1943]], "relaxed_in": "r²SCAN", "starting_structure": "a calculated one from the Alexandria database"}, "values": {"sites": {"Pd": {"Vzz_1e21_V_per_m2": -0.94, "asymmetry": 0.0, "isotope": "105Pd", "quadrupole_coupling_size_MHz": 14.9, "highest_NQR_line_MHz": 4.48}, "In1": {"Vzz_1e21_V_per_m2": 6.16, "asymmetry": 0.0, "Vzz_axis": "along c", "isotope": "115In", "quadrupole_coupling_size_MHz": 115, "highest_NQR_line_MHz": 19.2}, "In2": {"Vzz_1e21_V_per_m2": 0.03}, "In3": {"Vzz_1e21_V_per_m2": -9.78, "asymmetry": 0.51, "Vzz_axis": "at right angles to c", "isotope": "115In", "quadrupole_coupling_size_MHz": 183, "highest_NQR_line_MHz": 29.8}}}, "ground_state": {"method": "r²SCAN", "program": "our DFT code", "energy_above_hull_meV_per_atom": 63, "magnetic_order": "none"}, "notes_on_the_results": {"notes": ["At In2, a coarser mesh of k-points changes the gradient by 104%.", "By Löwdin's projections, In1's p orbital along the axis of Vzz holds 0.47 electrons, and the two across it 0.57 each on average; In2's p orbital along the axis of Vzz holds 0.58 electrons, and the two across it 0.58 each on average; In3's p orbital along the axis of Vzz holds 0.68 electrons, and the two across it 0.57 each on average. These counts move charge from anions to cations, so they compare only between sites with like neighbours, and to about 0.03 electron. In our tests an imbalance of under 0.2 electron followed the gradient poorly.", "At Pd, a coarser mesh of k-points may change the gradient by up to a quarter, or by 0.04 × 10²¹ V/m² where it is small.", "At In2 the asymmetry comes out as 0.00, with Vzz along c, and 115In's coupling and highest NQR line as 0.53 and 0.088 MHz. Only Vzz is given as a value, and it shows only that the gradient is near zero, since in a metal so small a one may be mostly the k-mesh's noise."]}, "run_times": {"this_property": ["Our DFT code, r²SCAN single point with electric field gradients (7 atoms, 2,268 k-points): 11 s on 16 vCPUs (AMD EPYC).", "Our DFT code, r²SCAN single point with electric field gradients (7 atoms, 1,152 k-points): 24 s on 4 vCPUs (AMD EPYC).", "Our DFT code, r²SCAN single point (7 atoms, 512 k-points): 15 s on 4 vCPUs (AMD EPYC).", "Together these used 5.5 vCPU-minutes."]}}